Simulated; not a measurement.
{"formula": "LaMg3Zn2", "space_group": "C2/m", "property": "surface energy and work function", "of": {"face": "(8 0 -1)", "termination": "Mg (out of Mg4Zn2), with Zn (out of LaMgZn) at 0.30 Å, LaMg (out of LaMgZn) at 1.89 Å, Mg3Zn2 (out of Mg4Zn2) at 2.09 Å and LaMgZn at 2.33 Å beneath it as cut"}, "method": {"name": "r²SCAN on a slab", "program": "dft"}, "notes": ["The cut isn't flat, but goes round some atoms.", "The cut breaks 11.8 La–Mg (3.58 to 3.76 Å), 11.8 La–Zn (3.26 to 3.42 Å), 8.9 Mg–Mg (2.96 to 3.43 Å) and 5.9 Mg–Zn (2.72 to 2.76 Å) bonds per nm², for the two new faces together.", "The slab is bare and stoichiometric. A learned potential (PET-OMat) chose its cut and starting positions, from which r²SCAN relaxed it."], "caution": "Some of these results are doubtful; see the notes after them.", "values": {"surface_energy_J_per_m2": null, "work_function_eV": null}, "structure": {"cell": {"a": 16.655, "b": 4.505, "c": 8.205, "beta": 116.62}, "sites": [["La", "4i", 0.148, 0, 0.0658], ["Mg", "4i", 0.0445, 0, 0.3712], ["Mg", "4i", 0.3144, 0, 0.5519], ["Mg", "4i", 0.4006, 0, 0.3036], ["Zn", "4i", 0.2007, 0, 0.7143], ["Zn", "4i", 0.4806, 0, 0.841]], "relaxed_in": "r²SCAN", "starting_structure": "a calculated one from the Alexandria database", "slab": {"atoms": 72, "thickness_A": 12.2, "surface_cell": {"a": 4.51, "b": 30.11, "gamma": 85.7}}}, "ground_state": {"method": "r²SCAN", "program": "dft", "energy_above_hull_meV_per_atom": 31, "magnetic_order": "none"}, "notes_on_the_results": {"notes": ["More than 3.5 Å below the face, neighbouring atoms move 0.5 Å against each other as the slab relaxes, so it may no longer be a piece of this crystal. So its figures are unreliable, and none is given as a value."], "on_the_method": {"known_error": "None applies, since it gives no value."}}, "run_times": {"this_property": ["The learned potential PET-OMat, first guess at the structure, which DFT may not use (12 atoms): 16 s on 4 vCPUs (AMD EPYC).", "The learned potential PET-OMat, screening and relaxations of candidate slabs, 3 runs (at most 112 atoms): from 33 s (1 face) to 5.4 min (17 faces) on 16 vCPUs (AMD EPYC), summing to 7.4 min.", "r²SCAN relaxation in a fixed cell, 4 runs (cell with vacuum): from 51 s (60 atoms, 15 k-points, 5 steps) to 6.6 min (72 atoms, 16 k-points, 6 steps) on 16 vCPUs, summing to 15 min.", "r²SCAN single point, 7 runs: from 29 s (12 atoms, 864 k-points) to 1.9 min (72 atoms, 24 k-points, cell with vacuum) on 16 vCPUs, summing to 8.0 min.", "Together these used 8.2 vCPU-hours.", "These runs were for 4 cuts of its faces together."]}}